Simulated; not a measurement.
{"formula": "WMo3Te2Se6", "space_group": "P3m1", "property": "Seebeck coefficient against doping and temperature", "of": {"carriers": "electrons"}, "method": {"name": "Boltzmann equation at a constant relaxation time, on HSE06's bands with spin–orbit coupling, as our own script fitted them to its levels and r²SCAN's", "program": "The DFT code and BoltzTraP2 26.3.1", "known_error": "In our tests on 16 doped crystals with gaps under 1 eV in r²SCAN, it missed 66 measured coefficients by 20 μV/K in the median, and nine in ten by under 70. Our checks add no k-points between the lines that a note describes, so a value can occasionally be off by several times what they show, above all where many bands cross near an edge, as in a supercell."}, "notes": ["Each mass is that of one parabolic band with as many electrons and the same conductivity or Seebeck coefficient. Those are of the electrons alone, and count the undoped crystal's own among them.", "While one sign of carrier conducts, the coefficient depends on how the relaxation time changes with energy, and not on its length. The second set of values has scattering in proportion to the density of states, which in doped crystals missed measurements by more, nearly always falling short, and sometimes had the wrong sign.", "Doping only moves the Fermi level in the static crystal's bands, which is crude at 10²¹ per cm³. Phonon drag and polarons are left out, and whether the crystal can be so doped or so heated isn't calculated.", "The remaining notes are on the crystal's structure and ground state.", "Without spin–orbit coupling, a narrow gap in r²SCAN+rVV10 of a compound of Sb, Te, Hg or Tl can be too wide as well as too narrow."], "caution": "Some of these results are doubtful; see the notes after them.", "values": {"net_doping_per_cm3": [1e+18, 1e+19, 1e+20, 1e+21], "seebeck_coefficient_microvolt_per_K": {"300 K": [-501, -305, -129, -54], "600 K": [-599, -404, -218, -96], "900 K": [-333, -460, -283, -130]}, "seebeck_coefficient_with_scattering_by_density_of_states_microvolt_per_K": {"300 K": [-454, -257, -90, -7], "600 K": [-536, -340, -152, -18], "900 K": [-362, -384, -200, -43]}, "seebeck_coefficient_by_axis_microvolt_per_K": {"a": {"300 K": [-501, -305, -129, -53], "600 K": [-596, -402, -214, -93], "900 K": [-323, -455, -278, -124]}, "c": {"300 K": [null, null, null, -61], "600 K": [null, -664, -442, -160], "900 K": [-784, -644, -439, null]}}, "conductivity_over_relaxation_time_1e18_per_ohm_m_s": {"300 K": [0.046, 0.46, 4.2, 32], "600 K": [0.04, 0.4, 3.8, 30], "900 K": [0.087, 0.35, 3.3, 27]}, "conductivity_over_relaxation_time_by_axis_1e18_per_ohm_m_s": {"a": {"300 K": [0.069, 0.69, 6.3, 45], "600 K": [0.06, 0.59, 5.6, 43], "900 K": [0.13, 0.52, 4.9, 39]}, "c": {"300 K": [null, null, null, 5.1], "600 K": [null, 0.012, 0.16, 4.8], "900 K": [0.0055, 0.029, 0.31, null]}}, "undoped_seebeck_coefficient_microvolt_per_K": {"600 K": -192, "900 K": -178}, "undoped_seebeck_coefficient_with_scattering_by_density_of_states_microvolt_per_K": {"600 K": -411, "900 K": -262}, "undoped_seebeck_coefficient_by_axis_microvolt_per_K": {"a": {"600 K": -186, "900 K": -166}, "c": {"600 K": null, "900 K": -812}}, "undoped_conductivity_over_relaxation_time_1e18_per_ohm_m_s": {"600 K": 0.0033, "900 K": 0.075}, "undoped_conductivity_over_relaxation_time_by_axis_1e18_per_ohm_m_s": {"a": {"600 K": 0.0049, "900 K": 0.11}, "c": {"600 K": null, "900 K": 0.0039}}, "undoped_carriers_of_each_sign_per_cm3": {"600 K": 5e+16, "900 K": 1.4e+18}, "fermi_level_above_the_conduction_band_bottom_eV": {"300 K": [-0.09, -0.03, 0.06, 0.25], "600 K": [-0.24, -0.12, 0.02, 0.23], "900 K": [-0.36, -0.23, -0.04, 0.2]}, "conductivity_mass_in_electron_masses": {"300 K": [0.61, 0.62, 0.67, 0.88], "600 K": [0.7, 0.71, 0.74, 0.94], "900 K": [0.81, 0.82, 0.84, 1.0]}, "seebeck_mass_in_electron_masses": {"300 K": [1.1, 1.1, 1.1, 1.8], "600 K": [1.2, 1.2, 1.2, 1.7], "900 K": [1.3, 1.3, 1.4, 1.7]}, "highest_power_factor_over_relaxation_time_1e10_W_per_m_K2_s": {"300 K": 9.1, "600 K": 28, "900 K": 46}, "doping_at_that_power_factor_per_cm3": {"300 K": 1e+21, "600 K": 1e+21, "900 K": 9e+20}, "seebeck_coefficient_at_that_power_factor_microvolt_per_K": {"300 K": -54, "600 K": -96, "900 K": -134}, "with_a_coefficient_of_at_least_100_microvolt_per_K": {"highest_power_factor_over_relaxation_time_1e10_W_per_m_K2_s": {"300 K": 7.2, "600 K": 28}, "doping_at_that_power_factor_per_cm3": {"300 K": 8e+19, "600 K": 9e+20}, "seebeck_coefficient_at_that_power_factor_microvolt_per_K": {"300 K": -145, "600 K": -101}}, "gap_of_these_bands_eV": 0.83}, "structure": {"cell": {"a": 3.358, "c": 26.798}, "sites": [["W", "1a", 0, 0, 0], ["Mo", "1a", 0, 0, 0.4854], ["Mo", "1b", "1/3", "2/3", 0.243], ["Mo", "1b", "1/3", "2/3", 0.7423], ["Te", "1a", 0, 0, 0.6726], ["Te", "1a", 0, 0, 0.8119], ["Se", "1a", 0, 0, 0.1818], ["Se", "1a", 0, 0, 0.3042], ["Se", "1b", "1/3", "2/3", 0.0614], ["Se", "1b", "1/3", "2/3", 0.4243], ["Se", "1b", "1/3", "2/3", 0.5467], ["Se", "1b", "1/3", "2/3", 0.9386]], "relaxed_in": "r²SCAN+rVV10", "starting_structure": "a calculated one from the Alexandria database"}, "ground_state": {"method": "r²SCAN+rVV10", "program": "dft", "energy_above_hull_meV_per_atom": 25, "magnetic_order": "none"}, "notes_on_the_results": {"notes": ["The bands are r²SCAN's, corrected by a fit to HSE06's own levels at 47 k-points. Near the edges the fit misses a point that is left out of it by about 4 meV, on average.", "The bands have a gap of 0.83 eV, against a gap of 0.60 eV in r²SCAN with spin–orbit coupling. HSE06 was made self-consistent on a thin k-mesh, which can widen a narrow gap by about 0.05 eV.", "The sums count the calculated bands' states within 1.2 eV of the band edges, with BoltzTraP2's limit on the Fermi function's argument (fd._FD_XMAX) set to 60. For the second set, our script finds the mean squared velocity at each energy in bins of 0.005 meV, on up to eight randomly shifted k-meshes.", "BoltzTraP2 interpolated the bands from 867 k-points that symmetry leaves distinct, and misses further points near the edges by about 2 meV. The crystal's lattice planes lie up to 26.8 Å apart, so each k-point near a band edge was put on a line of 16 across the zone, at right angles to those planes. As a check, the sums were repeated with lines of half as many, and with a Fourier series that is smoother from one line to the next, each time with other random shifts. That changes the given tables of Seebeck coefficients and conductivities by 5% or less, with a coefficient's size taken as at least 86 μV/K and at most 500. Any that it changes by over 5%, or doesn't give, is null, as is an axis's coefficient wherever its conductivity is. So is any mass or power factor that rests on one, or itself changes by over 10%, or whose best doping isn't settled. The values along an axis are null wherever it conducts under 2% as well as the best, since the fit's errors of a few meV can exceed the bands' own dispersion along it.", "The undoped crystal's own electrons and holes change the coefficient by 10 μV/K or more up to 10¹⁹ per cm³ at 900 K, and the second set's often at heavier doping and lower temperature too. Those values hang on the gap, and on giving electrons and holes the same relaxation time.", "The undoped values hang on the gap, and the coefficient above all on the assumption that electrons and holes have the same relaxation time. At 600 K they hold only for a perfect crystal, since a real one's defects can outnumber so few carriers. At 300 K so few carriers cross the gap that they aren't given.", "The values without an axis are for grains of all orientations side by side. It can conduct under 5% as well along c as it does at best, so the coefficient there is of little use, and a few carriers of the other sign can set it.", "The highest power factor is sought among the dopings of 10¹⁷ to 10²¹ per cm³ that give the coefficient the carriers' own sign, and leave the Fermi level within 0.5 eV of the gap. At 600 K it is still rising at one of those limits. At 300 and 600 K its coefficient is under 100 μV/K in size, so the carriers' own conduction of heat would leave a poor thermoelectric."]}, "run_times": {"this_property": ["r²SCAN single point, 2 runs (12 atoms): 11 s (49 k-points) and 27 s (225 k-points) on 4 vCPUs (AMD EPYC).", "r²SCAN single point with band energies (12 atoms, 144 k-points, bands at 66 k-points): 16 s on 16 vCPUs (AMD EPYC).", "r²SCAN single point with band energies (12 atoms, 144 k-points, bands at 19 k-points): 29 s on 4 vCPUs (AMD EPYC).", "r²SCAN+SOC single point with band energies, 6 runs (12 atoms, 144 k-points): from 12 s (bands at 9 k-points) to 97 s (bands at 72 k-points) on 16 vCPUs, summing to 3.6 min.", "Gaussian-process model of a hybrid's correction to the bands, 4 runs: 1 to 3 s each on 4 vCPUs (AMD EPYC), summing to 8 s.", "HSE06+SOC single point with band energies, 7 runs (12 atoms, 25 k-points, bands at 6 k-points, light settings): 3.1 to 4.9 min each on 32 vCPUs (Intel Xeon), summing to 28 min.", "r²SCAN+SOC single point with band energies, 10 runs (12 atoms, 144 k-points): from 88 s to 3.9 min (both of those: bands at 74 k-points) on 16 vCPUs (Intel Xeon), summing to 27 min.", "BoltzTraP2, band interpolation and Boltzmann transport, 3 runs (12 atoms, 24 bands): from 21 s (439 irreducible k-points) to 2.0 min (867 irreducible k-points) on 4 vCPUs (AMD EPYC), summing to 3.9 min.", "Together these used 23 vCPU-hours."]}}